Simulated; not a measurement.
{"material": "amorphous Zr₇₈Ti₂₂ oxide", "family": "amorphous high-κ oxides", "design": {"base": "Zr", "second": "Ti", "second_percent": 22, "third": null, "third_percent": 0, "fourth": null, "fourth_percent": 0, "nitrogen": 0}, "nominal_atomic_percent": {"O": 66.67, "Ti": 7.33, "Zr": 26.0}, "method": "One cell of this glass, which learned potentials quenched from the melt and DFT then relaxed. One cell's values scatter about the glass's. Springs kept the hot anions from pairing. So fast a quench leaves more disorder than a real glass has, and the composition may really crystallise or unmix. VASP then calculated the cells in r²SCAN+rVV10 at one k-point, without spin. A cell counts as relaxed if no force is over 0.15 eV/Å. A learned potential proposes how the ions follow a strain or a field, and directions in which it slides are pinned. That can leave one cell's modulus a fifth too high. The moduli are Voigt's averages, an upper bound. Neighbours are counted within 1.32 times the cation's usual distance to its three nearest anions, and their means are over the cations. The mean bond length averages each kind of bond's median. The formation energy is from the elements' crystals and molecules, whose runs had their own cutoff and k-meshes, with no correction. The electrons' responses are plain r²SCAN's. The spectrum is of independent electrons on a finer mesh, with the empty bands raised by HSE06's shift. Tauc's line is fitted where α is 30,000 to 200,000 per cm, and no gap is given where it ends well below the cells' lowest transitions. The index is at 633 nm, from ε∞ in a finite field, with that spectrum's dispersion.", "check_against_measurements": {"summary": "Against measurements on dense films and bulk glasses of oxides and oxynitrides, this method's mean error, and its root-mean-square error in a change, were: density 1% low and 5% (45 cases); Young's modulus 18% low and 21% (29 cases); index 1% high and 3% (34 cases); dielectric constant κ 3% low and 37% (76 cases); Tauc gap 13% low and 23% (31 cases, and 1 with no value). Over amorphous materials of all sorts, they were 1% high and 2% for 50 bond lengths, and 1% high and 13% for 53 coordination numbers. No formation energy or thermal conductivity was compared.", "properties": {"density": {"bar": "met", "least_change_taken_as_resolved": "12%"}, "Young's modulus": {"bar": "missed, with an error in a change of 21% (23% among films), against a bar of 11% and 64% for predicting no change", "least_change_taken_as_resolved": "26%"}, "refractive index": {"bar": "missed, with an error in a change of 4.1% among films, against a bar of 3.5% and 19% for predicting no change", "least_change_taken_as_resolved": "7%"}, "dielectric constant κ": {"bar": "missed, with an error in a change of 37% (45% among films), against a bar of 15% and 90% for predicting no change", "least_change_taken_as_resolved": "57%"}, "Tauc gap": {"bar": "missed, with an error in a change of 23%, against a bar of 9% and 39% for predicting no change", "least_change_taken_as_resolved": "26%"}, "mean bond length": {"bar": "missed, with an error in a change of 2.7% among films, against a bar of 2% and 22% for predicting no change", "least_change_taken_as_resolved": "4%"}, "mean coordination number": {"bar": "missed, with an error in a change of 13% (15% among films), against a bar of 10% and 69% for predicting no change", "least_change_taken_as_resolved": "17%"}}}, "known_limit": "In the comparison with measurements, five of nine films with much La or Zr had a calculated κ of 1.6 to 1.8 times the measured one, though two of LaLuO₃ had a third too little. So a rise in κ that comes from adding either may not be real.", "atoms_in_the_cell": {"O": 66, "Ti": 7, "Zr": 26}, "density_g_per_cm3": 5.174, "youngs_modulus_gpa": 135.501, "mean_coordination": 6.364, "mean_bond_length_angstrom": 2.097, "formation_energy_ev_per_atom": -3.571, "bulk_modulus_gpa": 110.971, "shear_modulus_gpa": 52.257, "failures": [], "structure_from_the_learned_potential": {"cubic_cell_side_angstrom": 10.655, "positions_angstrom": {"O": [[8.233, 9.896, 4.391], [7.974, 2.636, 6.562], [1.617, 8.035, 2.063], [0.129, 3.786, 0.981], [7.781, 5.88, 0.618], [6.381, 3.083, 8.378], [6.536, 1.752, 3.532], [10.438, 0.751, 9.894], [8.78, 3.067, 10.073], [10.46, 10.349, 7.23], [5.234, 2.934, 5.95], [4.296, 6.146, 7.728], [6.267, 6.623, 3.311], [6.9, 1.499, 0.082], [2.93, 2.855, 0.468], [0.036, 7.245, 7.767], [10.261, 6.444, 0.879], [8.472, 3.868, 2.104], [7.647, 0.269, 7.163], [6.455, 10.191, 2.354], [1.654, 5.039, 8.422], [2.321, 5.749, 0.113], [5.762, 8.842, 4.453], [5.49, 0.4, 5.796], [1.601, 2.683, 2.837], [2.209, 1.045, 8.404], [10.039, 1.448, 4.473], [2.212, 8.007, 9.561], [8.848, 8.387, 6.338], [9.323, 4.1, 4.436], [5.601, 3.844, 0.483], [3.914, 1.83, 3.299], [10.418, 2.561, 7.524], [0.379, 9.055, 4.278], [8.191, 10.042, 10.6], [7.558, 7.817, 9.143], [6.6, 7.352, 6.807], [7.042, 5.102, 5.407], [9.265, 1.347, 1.857], [2.069, 9.294, 7.293], [6.793, 8.078, 1.136], [0.574, 5.12, 3.134], [4.629, 0.944, 0.686], [9.531, 5.091, 6.803], [2.247, 10.272, 0.191], [1.559, 3.997, 5.685], [9.53, 5.454, 9.33], [9.293, 8.745, 2.133], [10.371, 8.529, 9.915], [4.833, 8.945, 10.157], [2.809, 7.747, 4.423], [2.851, 1.961, 6.165], [3.324, 4.811, 3.086], [8.695, 6.687, 3.484], [6.14, 4.393, 2.81], [1.194, 0.094, 2.664], [4.981, 1.041, 8.276], [5.014, 9.185, 7.425], [3.173, 10.319, 4.9], [3.752, 3.613, 8.569], [0.309, 6.742, 5.115], [4.84, 6.236, 10.1], [3.671, 9.85, 2.386], [4.231, 5.125, 5.36], [4.226, 7.05, 1.882], [7.21, 5.328, 8.107]], "Ti": [[7.638, 5.129, 3.775], [3.368, 5.315, 9.107], [0.03, 4.992, 5.381], [8.931, 1.121, 0.016], [2.283, 9.365, 3.626], [9.254, 4.693, 0.408], [6.282, 1.705, 7.017]], "Zr": [[10.236, 3.037, 2.961], [5.142, 0.242, 3.787], [0.69, 6.625, 9.631], [3.421, 3.316, 4.676], [5.843, 5.869, 1.203], [9.856, 10.442, 3.223], [6.177, 10.142, 0.419], [0.05, 7.101, 3.002], [8.559, 6.83, 7.564], [9.411, 1.159, 6.396], [5.507, 7.626, 8.612], [2.055, 4.348, 1.586], [1.793, 2.906, 7.609], [4.225, 6.539, 3.9], [6.786, 2.686, 1.897], [6.826, 9.281, 6.166], [7.315, 8.383, 3.125], [0.34, 8.563, 6.33], [3.122, 8.363, 0.681], [8.528, 3.774, 8.166], [3.549, 0.026, 6.962], [8.699, 7.913, 0.226], [2.704, 1.123, 1.643], [5.666, 4.725, 6.822], [1.129, 10.003, 9.16], [4.896, 2.392, 9.903]]}}, "structure_relaxed_by_dft": {"cubic_cell_side_angstrom": 10.649, "positions_angstrom": {"O": [[8.188, 9.871, 4.383], [7.974, 2.632, 6.538], [1.586, 8.062, 2.045], [0.157, 3.757, 1.004], [7.781, 5.852, 0.646], [6.434, 3.047, 8.387], [6.575, 1.709, 3.514], [10.428, 0.742, 9.888], [8.78, 3.078, 10.098], [10.461, 10.346, 7.244], [5.231, 2.931, 5.94], [4.269, 6.179, 7.712], [6.27, 6.577, 3.283], [6.894, 1.484, 0.058], [2.931, 2.866, 0.456], [0.067, 7.21, 7.748], [10.264, 6.427, 0.892], [8.516, 3.884, 2.135], [7.646, 0.266, 7.16], [6.433, 10.147, 2.347], [1.637, 4.966, 8.472], [2.327, 5.783, 0.122], [5.715, 8.765, 4.446], [5.521, 0.384, 5.769], [1.667, 2.725, 2.894], [2.218, 1.057, 8.405], [10.046, 1.432, 4.471], [2.204, 8.006, 9.547], [8.858, 8.403, 6.354], [9.323, 4.086, 4.462], [5.63, 3.834, 0.476], [3.946, 1.83, 3.284], [10.402, 2.568, 7.537], [0.351, 9.069, 4.268], [8.193, 10.023, 10.617], [7.542, 7.82, 9.14], [6.599, 7.343, 6.796], [7.022, 5.088, 5.413], [9.221, 1.359, 1.854], [2.071, 9.3, 7.277], [6.771, 8.047, 1.125], [0.578, 5.113, 3.151], [4.64, 0.943, 0.687], [9.49, 5.094, 6.81], [2.247, 10.277, 0.186], [1.535, 4.001, 5.701], [9.496, 5.469, 9.344], [9.278, 8.733, 2.122], [10.348, 8.509, 9.887], [4.82, 8.939, 10.147], [2.736, 7.757, 4.397], [2.849, 1.977, 6.155], [3.373, 4.85, 3.055], [8.688, 6.686, 3.501], [6.173, 4.348, 2.815], [1.169, 0.136, 2.652], [4.97, 1.061, 8.236], [5.011, 9.184, 7.404], [3.174, 10.325, 4.881], [3.831, 3.668, 8.526], [0.272, 6.748, 5.11], [4.824, 6.242, 10.102], [3.646, 9.845, 2.377], [4.202, 5.136, 5.354], [4.225, 7.076, 1.91], [7.169, 5.327, 8.114]], "Ti": [[7.644, 5.11, 3.785], [3.377, 5.341, 9.093], [0.015, 4.998, 5.405], [8.919, 1.109, 0.008], [2.254, 9.397, 3.613], [9.265, 4.682, 0.441], [6.292, 1.71, 6.984]], "Zr": [[10.275, 3.042, 2.998], [5.139, 0.232, 3.772], [0.684, 6.612, 9.624], [3.392, 3.32, 4.639], [5.836, 5.846, 1.212], [9.82, 10.441, 3.208], [6.169, 10.121, 0.411], [0.049, 7.107, 3.008], [8.541, 6.826, 7.566], [9.411, 1.155, 6.4], [5.497, 7.639, 8.601], [2.073, 4.37, 1.59], [1.787, 2.91, 7.623], [4.234, 6.606, 3.935], [6.837, 2.664, 1.891], [6.837, 9.271, 6.142], [7.295, 8.35, 3.108], [0.346, 8.55, 6.324], [3.117, 8.346, 0.689], [8.505, 3.768, 8.174], [3.551, 0.039, 6.941], [8.691, 7.891, 0.223], [2.717, 1.133, 1.622], [5.626, 4.72, 6.822], [1.134, 9.995, 9.151], [4.928, 2.389, 9.883]]}}, "run_times": ["melt and quench on the learned potential PET-MAD-S 1.6 (with VASP's single points, to correct its pressure), 6 runs (99 to 102 atoms): 4,919 to 7,492 s each on 4 vCPUs (AMD EPYC, Intel Xeon).", "r²SCAN+rVV10 relaxation in VASP, 6 runs (99 to 102 atoms): 416 to 1,902 s each on 16 vCPUs (AMD EPYC, Intel Xeon).", "r²SCAN response to a field in VASP, 4 runs (99 to 102 atoms): 1,101 to 2,874 s each on 16 vCPUs (AMD EPYC, Intel Xeon).", "r²SCAN+rVV10 force constants in VASP, 4 runs (99 to 102 atoms): 539 to 2,205 s each on 16 vCPUs (AMD EPYC, Intel Xeon).", "r²SCAN+rVV10 elastic constants in VASP, 6 runs (99 to 102 atoms): 1,248 to 4,019 s each on 16 vCPUs (AMD EPYC, Intel Xeon).", "HSE06 levels in VASP, 4 runs (99 to 102 atoms): 237 to 352 s each on 16 vCPUs (AMD EPYC, Intel Xeon).", "r²SCAN optical spectrum in VASP, 4 runs (99 to 102 atoms): 729 to 1,103 s each on 16 vCPUs (AMD EPYC, Intel Xeon)."]}